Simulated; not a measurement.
{"material": "amorphous SiO₂/largely crystalline HfO₂ with an oxide layer of 75% Ga and 25% Sc", "family": "dipole layers between amorphous silica and largely crystalline hafnia", "design": {"dopant": "Sc", "codopant": "Ga", "share": 75}, "added_cations_1e14_per_cm2": {"Ga": 5.44, "Sc": 1.81}, "method": "Learned potentials made this structure. NEP89 quenched the two films, and PET-MAD relaxed them, and then, with every mass set to 25 u, melted the middle of the stack at 5000 K, held it at 3200 K for 4.5 ps, cooled it to 1400 K in 9 ps and then to 100 K, and relaxed it. r²SCAN at 500 eV (PAW, Γ point, dipole correction) then relaxed it for up to 12 steps, towards 0.12 eV/Å. Atoms tagged 0 stayed where the potentials put them, and those tagged 2 moved as one body. The undoped stacks' and crystalline oxides' values were calculated beforehand in the DFT code, with the same PAW files. A threshold shift is the vacuum step of a blank, which is the same stack with a layer of HfO₂, less this stack's.", "check_against_measurements": "This method missed its check: for six elements, differences between mean shifts were 0.32 V off, where 0.25 was allowed and predicting no change gives 0.44. That supports a large change's direction, and not its size. The other quantities are unchecked. No measured shift was compared for Ga. Measured with Sc alone, in other stacks: −0.05 V for a whole film of its oxide, with fixed charge taken out (Adachi et al., ECS Transactions 11(4), 157, 2007).", "limits": "There is no silicon channel, gate metal or fixed charge, and the layer was put at the interface by hand. The potentials have no explicit long-range electrostatics. PET-MAD's energies favour large dipoles more than r²SCAN's do, so it probably exaggerates differences between layers. The slab's free faces can set its gap. The melt's height is fixed by an assumed volume for each oxide, which the added thickness mostly repeats.", "note": "This is one small glass. Its step scatters from glass to glass by 0.6 to 1.2 V, depending on the layer, so only the mean of many is a prediction. A state's shares are as the DFT code divides it among the atoms, and another division would give other shares.", "zero_of_the_shifts": "The blank only adds HfO₂ to HfO₂, which should shift nothing, yet its vacuum step lies 0.26 ± 0.05 V from that of the stack with no layer, for an unknown cause. So the zero of these shifts is unsure by about that much, and those from the blank were mostly more negative than the measured ones.", "threshold_shift_of_all_cells_V": {"mean": 0.043, "standard_error": 0.068, "cells": 127, "mean_from_the_stack_with_no_layer": 0.308}, "r2SCAN": {"vacuum_step_hafnia_less_silica_eV": 0.097, "slab_gap_eV": 3.416, "highest_filled_state_shares": {"O": 0.95, "Si": 0.0, "Hf": 0.05, "Ga": 0.0, "Sc": 0.0}, "lowest_empty_state_shares": {"O": 0.52, "Si": 0.06, "Hf": 0.27, "Ga": 0.09, "Sc": 0.07}, "threshold_shift_V": -1.387, "largest_force_left_eV_per_angstrom": 0.097, "dopants": {"Ga": {"effective_coordination_number": 4.25, "oxygen_bond_angstrom": 1.883, "share_of_its_oxygens_on_Si": 0.29, "share_of_its_oxygens_on_Hf": 0.71}, "Sc": {"effective_coordination_number": 4.44, "oxygen_bond_angstrom": 2.057, "share_of_its_oxygens_on_Si": 0.5, "share_of_its_oxygens_on_Hf": 0.5}}, "Si_O_Si_bridges": 41, "oxygens_on_one_Si": 14, "O_O_bonds": 0}, "structure_from_the_learned_potentials": {"cell_angstrom": [10.5, 10.5, 29.0], "elements": "O Si O Si O O O Si Si Si Si O O O O O O O Si O O O O O O O O Si Si O O O Si Si Si Si O O O O O Si O Si Si O O Si O O O Si Si Si O O Si O O O O O O O O O O Si Si O O Si O O O Hf Hf O O O O Hf Hf O O Hf O O O Hf Hf O Hf O O O O O O Hf Hf Hf O Hf Hf O O O O O O O O O Hf Hf Hf O O O O Hf Hf O O O Hf O O Hf O Hf Hf O Hf O O O O Hf O O O O Ga O O Ga O O Ga O Ga Sc O O Sc O O O O O Ga Ga", "tags": "00011100100010000111001100100010110000110000111000011111110011111011111012211122112222122111112111222211121111111112222122222211112121212212222211111111111111111111", "positions_angstrom": [[5.39, 8.342, 5.989], [2.246, 3.444, 6.073], [2.34, 6.485, 8.057], [2.964, 7.503, 11.86], [6.479, 5.114, 11.215], [3.135, 9.066, 19.202], [1.194, 2.421, 5.355], [0.856, 8.887, 6.571], [7.411, 4.314, 10.206], [4.861, 2.137, 6.687], [2.404, 6.354, 6.428], [0.125, 1.775, 7.68], [9.666, 9.228, 10.472], [1.341, 10.381, 6.134], [5.27, 7.155, 8.304], [6.27, 3.005, 6.699], [5.158, 4.375, 8.548], [3.952, 2.997, 10.703], [2.8, 1.727, 11.004], [9.889, 2.066, 13.719], [3.773, 2.955, 5.78], [7.704, 4.504, 8.583], [7.558, 0.204, 10.493], [2.844, 4.428, 13.242], [3.962, 6.274, 6.059], [1.108, 8.76, 8.169], [2.319, 7.923, 10.408], [6.443, 4.4, 7.552], [5.823, 9.786, 6.603], [7.312, 9.922, 6.014], [5.714, 10.487, 12.375], [1.628, 7.661, 5.833], [8.354, 2.42, 14.031], [7.246, 0.376, 12.067], [0.986, 2.712, 8.66], [5.941, 8.342, 9.16], [6.418, 5.698, 6.56], [5.719, 9.681, 8.231], [3.698, 0.4, 10.742], [1.867, 6.921, 12.916], [4.353, 1.982, 8.238], [0.433, 1.247, 6.177], [5.031, 0.62, 6.129], [8.786, 10.09, 6.566], [9.728, 9.023, 12.078], [5.203, 8.678, 10.537], [3.576, 8.883, 12.491], [1.553, 7.498, 9.07], [9.752, 8.802, 6.303], [9.444, 0.815, 5.715], [1.853, 4.984, 5.738], [1.545, 5.322, 12.9], [10.443, 5.163, 10.249], [4.535, 9.767, 11.53], [0.421, 9.862, 12.649], [2.177, 1.747, 12.465], [3.058, 3.163, 17.629], [6.51, 2.849, 10.063], [0.121, 3.906, 9.308], [8.699, 10.322, 8.182], [7.538, 8.234, 9.396], [7.562, 1.811, 12.679], [7.689, 1.643, 15.299], [0.214, 6.592, 9.54], [1.684, 1.871, 9.848], [2.088, 3.343, 7.672], [1.042, 4.959, 11.405], [8.383, 9.627, 9.586], [4.996, 2.971, 9.39], [8.919, 4.86, 10.92], [6.936, 7.19, 16.636], [5.295, 6.881, 6.703], [6.759, 2.055, 17.783], [7.796, 0.558, 23.641], [7.468, 9.308, 21.827], [6.414, 5.98, 18.715], [8.916, 5.767, 13.302], [0.872, 7.379, 19.926], [10.237, 0.563, 23.59], [4.939, 9.314, 21.631], [1.515, 2.725, 17.798], [10.232, 5.651, 19.505], [1.105, 4.058, 22.116], [2.545, 4.057, 23.643], [4.986, 7.563, 23.589], [8.942, 5.808, 23.216], [6.221, 4.248, 19.812], [7.796, 4.058, 23.645], [2.218, 2.308, 21.828], [0.206, 2.417, 19.262], [2.856, 6.405, 17.22], [6.284, 9.415, 15.025], [6.509, 5.436, 15.322], [5.99, 0.448, 20.019], [2.546, 0.557, 23.642], [2.996, 8.255, 16.253], [0.245, 4.988, 13.809], [0.92, 0.632, 20.011], [7.468, 2.31, 21.829], [3.69, 5.808, 23.217], [3.691, 9.307, 23.216], [6.355, 4.06, 22.117], [9.484, 1.409, 17.861], [9.03, 7.401, 17.017], [1.185, 9.296, 19.3], [2.218, 9.308, 21.828], [0.989, 4.166, 20.009], [3.309, 4.711, 18.123], [2.031, 5.298, 15.741], [0.37, 6.196, 17.527], [9.206, 3.828, 18.951], [6.941, 4.619, 17.068], [4.27, 0.029, 15.873], [3.649, 3.022, 16.111], [5.642, 2.32, 19.433], [1.104, 0.558, 22.117], [8.942, 2.309, 23.218], [10.237, 4.064, 23.586], [10.191, 2.315, 21.632], [8.432, 6.457, 18.751], [7.796, 7.558, 23.642], [1.106, 7.558, 22.114], [8.941, 9.308, 23.217], [2.546, 7.557, 23.64], [10.19, 9.317, 21.63], [10.189, 5.817, 21.631], [5.074, 9.129, 19.507], [9.933, 8.956, 17.996], [3.94, 2.168, 18.572], [10.132, 0.023, 16.642], [2.218, 5.807, 21.828], [5.099, 8.387, 16.321], [6.355, 7.558, 22.116], [4.698, 7.134, 18.084], [6.355, 0.558, 22.116], [6.285, 7.588, 19.987], [7.468, 5.807, 21.83], [10.237, 7.563, 23.587], [1.442, 10.27, 17.505], [3.691, 2.307, 23.218], [4.94, 2.314, 21.634], [4.986, 4.062, 23.589], [4.986, 0.56, 23.588], [4.939, 5.817, 21.632], [2.563, 10.108, 16.054], [9.601, 3.534, 16.151], [5.302, 4.366, 14.064], [0.806, 0.978, 13.409], [9.253, 6.219, 15.359], [5.841, 9.646, 17.688], [0.164, 4.946, 15.877], [8.227, 9.644, 12.75], [8.306, 3.129, 17.394], [6.094, 0.752, 16.275], [7.258, 6.847, 13.906], [9.57, 7.48, 12.503], [4.753, 4.658, 12.127], [7.974, 4.067, 13.985], [4.56, 6.118, 15.756], [9.024, 9.031, 15.62], [1.112, 0.327, 15.132], [4.036, 6.344, 11.645], [7.732, 8.628, 14.348], [3.603, 4.441, 14.967]]}, "structure_after_r2SCAN": {"cell_angstrom": [10.5, 10.5, 29.0], "elements": "O Si O Si O O O Si Si Si Si O O O O O O O Si O O O O O O O O Si Si O O O Si Si Si Si O O O O O Si O Si Si O O Si O O O Si Si Si O O Si O O O O O O O O O O Si Si O O Si O O O Hf Hf O O O O Hf Hf O O Hf O O O Hf Hf O Hf O O O O O O Hf Hf Hf O Hf Hf O O O O O O O O O Hf Hf Hf O O O O Hf Hf O O O Hf O O Hf O Hf Hf O Hf O O O O Hf O O O O Ga O O Ga O O Ga O Ga Sc O O Sc O O O O O Ga Ga", "tags": "00011100100010000111001100100010110000110000111000011111110011111011111012211122112222122111112111222211121111111112222122222211112121212212222211111111111111111111", "positions_angstrom": [[5.39, 8.342, 5.989], [2.246, 3.444, 6.073], [2.34, 6.485, 8.057], [2.973, 7.528, 11.854], [6.455, 5.101, 11.179], [3.167, 9.158, 19.108], [1.194, 2.421, 5.355], [0.856, 8.887, 6.571], [7.414, 4.306, 10.202], [4.861, 2.137, 6.687], [2.404, 6.354, 6.428], [0.125, 1.775, 7.68], [9.678, 9.244, 10.454], [1.341, 10.381, 6.134], [5.27, 7.155, 8.304], [6.27, 3.005, 6.699], [5.158, 4.375, 8.548], [3.956, 3.002, 10.686], [2.816, 1.732, 10.984], [9.915, 2.152, 13.609], [3.773, 2.955, 5.78], [7.704, 4.504, 8.583], [7.556, 0.214, 10.47], [2.843, 4.459, 13.223], [3.962, 6.274, 6.059], [1.108, 8.76, 8.169], [2.318, 7.933, 10.4], [6.443, 4.4, 7.552], [5.823, 9.786, 6.603], [7.312, 9.922, 6.014], [5.725, 10.513, 12.351], [1.628, 7.661, 5.833], [8.381, 2.459, 13.979], [7.26, 0.392, 12.048], [0.986, 2.712, 8.66], [5.941, 8.342, 9.16], [6.418, 5.698, 6.56], [5.719, 9.681, 8.231], [3.72, 0.412, 10.706], [1.878, 6.948, 12.905], [4.353, 1.982, 8.238], [0.433, 1.247, 6.177], [5.031, 0.62, 6.129], [8.786, 10.09, 6.566], [9.746, 9.041, 12.062], [5.207, 8.687, 10.531], [3.58, 8.914, 12.473], [1.553, 7.498, 9.07], [9.752, 8.802, 6.303], [9.444, 0.815, 5.715], [1.853, 4.984, 5.738], [1.546, 5.352, 12.885], [10.438, 5.171, 10.241], [4.548, 9.787, 11.517], [0.435, 9.895, 12.62], [2.206, 1.758, 12.444], [3.068, 3.228, 17.577], [6.524, 2.834, 10.038], [0.121, 3.906, 9.308], [8.699, 10.322, 8.182], [7.537, 8.237, 9.386], [7.575, 1.836, 12.634], [7.757, 1.63, 15.235], [0.209, 6.595, 9.516], [1.692, 1.868, 9.834], [2.088, 3.343, 7.672], [1.047, 4.991, 11.386], [8.386, 9.629, 9.586], [5.006, 2.968, 9.389], [8.913, 4.856, 10.894], [6.941, 7.264, 16.583], [5.295, 6.881, 6.703], [6.761, 2.126, 17.706], [7.846, 0.634, 23.561], [7.517, 9.384, 21.747], [6.419, 6.054, 18.681], [8.929, 5.805, 13.309], [0.93, 7.435, 19.838], [10.286, 0.639, 23.51], [4.989, 9.391, 21.551], [1.523, 2.802, 17.737], [10.243, 5.719, 19.46], [1.155, 4.134, 22.036], [2.594, 4.133, 23.563], [5.036, 7.639, 23.509], [8.991, 5.885, 23.136], [6.253, 4.311, 19.746], [7.845, 4.134, 23.565], [2.268, 2.384, 21.748], [0.225, 2.482, 19.219], [2.841, 6.488, 17.222], [6.268, 9.46, 14.946], [6.506, 5.515, 15.305], [6.027, 0.523, 19.936], [2.595, 0.634, 23.562], [2.983, 8.307, 16.206], [0.254, 5.024, 13.795], [0.972, 0.712, 19.941], [7.518, 2.386, 21.749], [3.74, 5.884, 23.137], [3.741, 9.383, 23.136], [6.405, 4.136, 22.037], [9.492, 1.473, 17.826], [9.043, 7.467, 16.991], [1.21, 9.371, 19.248], [2.267, 9.384, 21.748], [1.01, 4.24, 19.932], [3.329, 4.776, 18.073], [2.038, 5.386, 15.718], [0.376, 6.27, 17.476], [9.216, 3.895, 18.91], [6.95, 4.689, 17.029], [4.269, 0.074, 15.828], [3.661, 3.092, 16.063], [5.648, 2.393, 19.376], [1.154, 0.635, 22.037], [8.991, 2.385, 23.138], [10.286, 4.14, 23.506], [10.24, 2.392, 21.552], [8.441, 6.51, 18.7], [7.846, 7.634, 23.562], [1.155, 7.635, 22.034], [8.991, 9.384, 23.137], [2.595, 7.633, 23.56], [10.239, 9.394, 21.55], [10.239, 5.893, 21.551], [5.107, 9.214, 19.443], [9.928, 9.028, 17.953], [3.953, 2.228, 18.512], [10.11, 0.085, 16.599], [2.268, 5.883, 21.748], [5.085, 8.46, 16.272], [6.405, 7.635, 22.036], [4.701, 7.201, 18.035], [6.404, 0.634, 22.036], [6.329, 7.681, 19.906], [7.518, 5.884, 21.75], [10.286, 7.64, 23.507], [1.424, 10.322, 17.444], [3.74, 2.384, 23.138], [4.99, 2.39, 21.554], [5.035, 4.139, 23.509], [5.036, 0.636, 23.508], [4.989, 5.893, 21.552], [2.552, 10.16, 16.01], [9.593, 3.592, 16.096], [5.305, 4.42, 14.043], [0.806, 1.019, 13.375], [9.251, 6.268, 15.326], [5.884, 9.713, 17.614], [0.179, 4.997, 15.873], [8.245, 9.666, 12.721], [8.328, 3.186, 17.369], [6.102, 0.804, 16.224], [7.268, 6.894, 13.855], [9.605, 7.492, 12.459], [4.743, 4.681, 12.136], [7.976, 4.091, 13.925], [4.569, 6.189, 15.709], [9.035, 9.078, 15.568], [1.096, 0.397, 15.095], [4.054, 6.384, 11.632], [7.73, 8.66, 14.332], [3.605, 4.536, 14.956]]}, "run_times": ["melt and quench of 2 cells with the learned potential PET-MAD, 64 runs (164 atoms): 2,055 to 5,384 s each on 4 vCPUs (AMD EPYC, Intel Xeon).", "r²SCAN relaxation, 128 runs (164 atoms): 103 to 858 s each on 16 vCPUs (AMD EPYC, Intel Xeon).", "HSE06 single point, 4 runs (164 atoms): 388 to 704 s each on 16 vCPUs (AMD EPYC, Intel Xeon)."]}